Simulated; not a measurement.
{"formula": "C30H14CuF8O4", "space_group": "P-1", "property": "Bader charges", "method": {"name": "r²SCAN+rVV10, with Bader's analysis of the density", "program": "our DFT code", "known_error": "In our tests on over 100 crystals, our DFT code's and VASP's mean charges of an element differed by 0.01 e in the median, and by about 0.3 e at most, in perchlorates, where our DFT code's match a calculation with all the electrons."}, "notes": ["Sites are numbered by element in the order of the structure's list, and are given only where an element's atoms differ by 0.05 e or more.", "A Bader charge is not an oxidation state: in a salt it's usually smaller, and in an alloy it also counts how the atoms share the space.", "Our own script averages the atoms' charges, and gives any maximum of the density on a bond between two like atoms of a non-metal or metalloid to those atoms.", "The remaining notes are on the crystal's structure and ground state.", "Without a U, the gap in r²SCAN+rVV10 of a compound with moments on an open d shell can be several times too narrow.", "r²SCAN+rVV10 can choose the wrong magnetic order, or give one to a crystal that really has none."], "caution": "The crystal's structure or ground state is in some doubt; see the notes after the results.", "structure": {"cell": {"a": 7.075, "b": 7.113, "c": 12.154, "alpha": 97.98, "beta": 101.33, "gamma": 96.56}, "sites": [["Cu", "1a", 0, 0, 0], ["H", "2i", 0.003, 0.3714, 0.652], ["H", "2i", 0.151, 0.3772, 0.9228], ["H", "2i", 0.2136, 0.6777, 0.8431], ["H", "2i", 0.2833, 0.7921, 0.4995], ["H", "2i", 0.3357, 0.3938, 0.6106], ["H", "2i", 0.3236, 0.9017, 0.3218], ["H", "2i", 0.4869, 0.2572, 0.2324], ["C", "2i", 0.0233, 0.3088, 0.5694], ["C", "2i", 0.0758, 0.1466, 0.3545], ["C", "2i", 0.1079, 0.8588, 0.6192], ["C", "2i", 0.1031, 0.0526, 0.2426], ["C", "2i", 0.1369, 0.7815, 0.5141], ["C", "2i", 0.2092, 0.3208, 0.5476], ["C", "2i", 0.2304, 0.2394, 0.4418], ["C", "2i", 0.2391, 0.9244, 0.2417], ["C", "2i", 0.2704, 0.823, 0.1417], ["C", "2i", 0.2797, 0.4081, 0.8888], ["C", "2i", 0.3152, 0.5746, 0.8435], ["C", "2i", 0.3901, 0.5207, 0.1961], ["C", "2i", 0.4159, 0.2831, 0.8931], ["C", "2i", 0.4167, 0.6876, 0.1502], ["C", "2i", 0.4823, 0.6128, 0.8016], ["O", "2i", -0.0032, 0.0946, 0.155], ["O", "2i", 0.1841, 0.8329, 0.041], ["F", "2i", 0.2291, 0.487, 0.2386], ["F", "2i", 0.2631, 0.9506, 0.6983], ["F", "2i", 0.3869, 0.1252, 0.9397], ["F", "2i", 0.4118, 0.2533, 0.4212]], "relaxed_in": "r²SCAN+rVV10", "starting_structure": "a measured one from the Crystallography Open Database"}, "values": {"mean_charges_e": {"Cu": 1.22, "H": 0.09, "C": 0.25, "O": -1.16, "F": -0.69}, "charges_of_unlike_sites_e": {"H1": 0.09, "H2": 0.08, "H3": 0.13, "H4": 0.09, "H5": 0.09, "H6": 0.06, "H7": 0.11, "C1": 0.0, "C2": 0.05, "C3": 0.51, "C4": 0.85, "C5": 0.03, "C6": 0.03, "C7": 0.47, "C8": -0.01, "C9": 0.84, "C10": 0.02, "C11": -0.01, "C12": 0.47, "C13": 0.53, "C14": 0.04, "C15": 0.01}, "mean_basin_volumes_Å3": {"Cu": 12.9, "H": 6.3, "C": 9.7, "O": 14.8, "F": 15.4}}, "ground_state": {"method": "r²SCAN+rVV10", "program": "our DFT code", "energy_above_hull_meV_per_atom": 321, "magnetic_order": "ferromagnetic", "kind_of_order_is_decided_in_this_method": false}, "notes_on_the_results": {"notes": ["The basins leave out 2% of the cell, where the density is under 0.001 electrons per bohr³.", "The remaining notes are on the crystal's structure and ground state.", "The magnetic order is undecided, since the lowest states are too close to rank with confidence. The spins lie 7.1 Å or more apart and hardly couple, so they would be paramagnetic at all but the lowest temperatures."]}, "run_times": {"this_property": ["Our DFT code, r²SCAN+rVV10 single point with Bader charges (57 atoms, 90 k-points, spin-polarised): 3.9 min on 16 vCPUs (Intel Xeon)."]}}